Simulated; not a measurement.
{"step": "ring-C6* → chain-C6*", "abbreviations": {"ring-C6": "a ring of bare carbon atoms, C6", "chain-C6": "a chain of bare carbon atoms, C6"}, "face": "Al₃Ti(110)", "about": "Part of a survey of atoms and small clusters of C, B, Si and P, some with N or O, which a precursor or co-reactant might leave in the thermal atomic layer deposition of Al3Ti on itself. The slab was cut from the crystal at rev-vdW-DF2's lattice (a = 3.833, c = 8.610 Å), and is 8.1 Å thick, with its lowest 57% of atoms held and Al outermost. In rev-vdW-DF2 it had the lowest surface energy of 23 endings of 9 low-index faces that aren't polar, each in its smallest cell, at chemical potentials midway between those of the film's equilibria with its two neighbouring solids. In rev-vdW-DF2's tests of this slab with Cl, CO and an adatom, a finer k-mesh than the energies' moved an energy of adsorption by up to 0.03 eV (1.9%), a wider cell (where the site was the same) by 0.007 eV (0.5%), and more held layers by 0.07 eV (4.5%), where the percentages are of those energies' mean size.", "method": "Plane-wave PAW DFT in our DFT code. rev-vdW-DF2 made the structures and vibrations, from starts that learned potentials proposed, and r²SCAN+rVV10, optB88-vdW and RPBE are single points on those structures. optB88-vdW is close kin to rev-vdW-DF2, so their agreement shows little, and RPBE has no dispersion, so it binds large fragments too weakly. A star marks what is adsorbed. Each fragment is alone in its cell on a clean face, where a film that grows is crowded and rough. Energies are electronic, with no zero-point energy unless they say so. The slab is Al66Ti18, with its lowest 48 atoms held, in a cell of 1.40 nm² by 22.5 Å, with a dipole correction. Its k-mesh is 2×2 shifted for structures and 3×3 shifted for energies, which are extrapolated from a Gaussian smearing of 0.2 eV. Each energy had a search for lower electronic states. rev-vdW-DF2's also tested for a magnet, and the other methods have spin only where it found one. Wavenumbers are with the slab held still, so by the reduced mass the stretch of a bond to one of its atoms is too low, by up to about half where that atom is much the lighter. Reactants and products are each at their lowest found, and apart, from runs that aren't among those timed here. Atoms count as bonded within 1.22 times the sum of their covalent radii plus 0.1 Å, and hollows of different stacking aren't told apart.", "search": "The learned potential PET-MAD began 18 scans and 40 guesses with the bonds half made, and refined the lowest, which it also tried at 24 other places. Another learned potential climbed from 32 copies of the lowest tops. DFT tried 1 of the lowest paths, and a lower one may exist. Moves between sites and conformers are taken to be faster than the step. One calculator jumped between all these structures, which is the likely cause of any warning on its trajectory's energy.", "known_errors": ["Against 15 barriers of small molecules on Ru, Rh, Ir and NiAl, derived from measurements (three are those of functionals that match molecular beams, one of them RPBE), the mean absolute error was 0.41 eV (46% of the mean size) in rev-vdW-DF2, 0.50 (55%) in r²SCAN+rVV10, 0.35 (39%) in optB88-vdW and 0.16 (18%) in RPBE. On average rev-vdW-DF2 put the 7 from the gas 0.56 eV (77%) too low, the 5 splittings on the surface 0.29 eV (31%) too low and the 3 recombinations 0.28 eV (22%) too high. In rev-vdW-DF2, 29 differences between them of over 0.2 eV (0.87 on average) were 58% off, and 86% had the right sign. So rev-vdW-DF2 missed our pass mark (0.2 eV and 25%, with differences under 50% off and 85% right in sign). RPBE met it. Trends between faces are barely tested. No measured case had a halogen, a precursor or a large ligand, or was on Mo or a silicide.", "No measured case had B, Si, P, a bare cluster or a C–C scission, and the error in an energy of formation grows with each atom.", "A random 162 steps were searched again on PET-MAD alone, about three times as hard and from another seed. In rev-vdW-DF2 its top was over 0.1 eV lower (about 14% of a typical barrier) in 24, and that much higher in 11. Only 10 of the lower ones were converged saddles that lead to the products, and those were at most 0.5 eV lower.", "As a test of the program alone, VASP made r²SCAN+rVV10 single points on the same structures for 1099 steps of smaller fragments without spin. Its barriers differed from our DFT code's by a mean 0.004 eV (0.6% of their mean size), and by at most 0.03."], "outcome": "The top is a saddle that was converged on DFT's forces, with a negative curvature along its mode. DFT relaxations from its two sides gave the structures before and after it. Those could stop at 0.05 eV/Å, so either may be a shelf and no true minimum.", "top_above_the_reactants_eV": {"rev-vdW-DF2": 0.97, "r²SCAN+rVV10": 0.81, "optB88-vdW": 1.07, "RPBE": 0.68, "range": "0.39 eV, 44% of their mean size (0.26 eV without RPBE)"}, "reaction_energy_eV": {"rev-vdW-DF2": -0.43, "r²SCAN+rVV10": -0.83, "optB88-vdW": -0.38, "RPBE": -0.77, "range": "0.45 eV, 75% of their mean size (0.45 eV without RPBE)", "signs": "agree"}, "rates": {"about": "By transition-state theory, at kT/h over the highest in free energy of the top and the two sides, with no tunnelling, diffusion or count of equivalent paths. Where two fragments meet, a constant is per site, and is to be multiplied by both coverages. The adsorbate's atoms vibrate harmonically on a rigid slab, with imaginary modes and those under 50 cm⁻¹ raised to that, which understates the entropy of what is loosely bound.", "°C": [200, 300, 400], "forward": {"rev-vdW-DF2_zero_point_change_to_the_top_eV": -0.12, "rev-vdW-DF2_prefactor_over_the_top_at_300_°C_per_s": "1.8e+13", "log10_rate_constant_per_s": {"rev-vdW-DF2": [4.1, 5.8, 7.0], "r²SCAN+rVV10": [5.8, 7.2, 8.2], "optB88-vdW": [3.0, 4.9, 6.2], "RPBE": [7.1, 8.3, 9.1], "range": [4.1, 3.4, 2.9], "range_without_RPBE": [2.8, 2.3, 2.0]}}, "backward": {"rev-vdW-DF2_zero_point_change_to_the_top_eV": -0.02, "rev-vdW-DF2_prefactor_over_the_top_at_300_°C_per_s": "2.8e+12", "log10_rate_constant_per_s": {"rev-vdW-DF2": [-2.3, 0.3, 2.1], "r²SCAN+rVV10": [-4.8, -1.8, 0.3], "optB88-vdW": [-2.8, -0.1, 1.7], "RPBE": [-2.7, -0.1, 1.8], "range": [2.5, 2.1, 1.8], "range_without_RPBE": [2.5, 2.1, 1.8]}}}, "in_rev-vdW-DF2": {"apart": {"ring-C6*": "C to 1 Al and 1 Ti (×6)", "chain-C6*": "C to 2 Al and 1 Ti (×4); C to 1 Al and 1 Ti (×2)"}, "along_the_path": {"before": {"eV_against_the_top_on_the_structures_mesh": -0.91, "parting_C4–C5_Å": 1.45, "bonded": "C to 1 Al and 1 Ti (×2); C to 2 Al and 1 Ti (×2); C to 3 Al and 1 Ti (×2)"}, "top": {"eV_against_the_top_on_the_structures_mesh": 0.0, "parting_C4–C5_Å": 2.18, "bonded": "C to 1 Al and 1 Ti (×3); C to 2 Al and 1 Ti (×2); C to 3 Al and 1 Ti"}, "after": {"eV_against_the_top_on_the_structures_mesh": -0.26, "parting_C4–C5_Å": 2.89, "bonded": "C to 1 Al and 1 Ti (×2); C to 2 Al and 1 Ti; C to 3 Al and 1 Ti; C to 2 Al; C to 1 Ti"}}, "at_the_top": {"bonds_to_the_slab_Å": {"C1–Al(s)": [1.96], "C1–Ti(s)": [2.31], "C2–Al(s)": [1.94], "C2–Ti(s)": [2.35], "C3–Al(s)": [2.23, 2.46], "C3–Ti(s)": [2.34], "C4–Al(s)": [2.05, 2.09, 2.23], "C4–Ti(s)": [2.33], "C5–Al(s)": [1.91, 2.08], "C5–Ti(s)": [2.49], "C6–Al(s)": [2.11], "C6–Ti(s)": [2.33]}, "own_bonds_Å": {"C1–C2": 1.44, "C2–C3": 1.43, "C3–C4": 1.4, "C1–C6": 1.43, "C5–C6": 1.34}, "bader_charge_e": -5.33, "bader_charges_e": {"C1": -0.75, "C2": -0.81, "C3": -0.67, "C4": -1.42, "C5": -1.12, "C6": -0.57}, "work_function_eV": {"clean": 4.3, "with_it": 4.33}, "d_band_centre_of_the_bonded_atoms_when_clean_eV": 1.23, "largest_move_of_a_slab_atom_Å": 0.95, "wavenumbers_cm-1": "140i 243 275 305 322 368 380 423 427 471 528 549 784 931 1081 1161 1280 1494", "structure_Å": "C1 0.00 0.00 1.03; C2 -1.34 -0.49 0.88; C3 -2.51 0.26 0.56; C4 -2.67 1.63 0.30; C5 -0.78 2.40 1.06; C6 0.14 1.42 1.12; Ti(s) -0.83 0.90 -0.94; Al(s) 0.95 -1.50 0.20; Al(s) -2.18 -2.17 0.42; Al(s) -3.53 0.72 -1.37; Al(s) -4.54 2.81 -0.01; Al(s) -2.07 3.58 0.31; Al(s) 0.94 3.09 0.11"}}, "doubts": ["Some of these results are doubtful; see the notes after them."], "notes_on_the_results": {"doubts": ["ring-C6* moves an atom of the slab by 0.84 Å, so it doesn't simply lie on the face as that was cut.", "The top moves an atom of the slab by 0.95 Å, so it doesn't simply lie on the face as that was cut."]}, "run_times": ["a search for a fragment's poses with the learned potential PET-MAD (90 atoms): 1,117 s on 16 vCPUs (Intel Xeon).", "a search for a step's saddles with the learned potential PET-MAD (90 atoms): 1,123 s on 16 vCPUs (AMD EPYC).", "rev-vdW-DF2 search for a saddle and its ends in our DFT code, with the learned potential PET-MAD choosing the steps (90 atoms): 296 s on 16 vCPUs (AMD EPYC).", "rev-vdW-DF2 relaxation of a slab in our DFT code (84 atoms): 22 s on 16 vCPUs (AMD EPYC).", "rev-vdW-DF2 single point on a slab in our DFT code, with a search for lower electronic states, 3 runs (84 to 90 atoms): 23 to 588 s each on 16 vCPUs (AMD EPYC, Intel Xeon).", "r²SCAN+rVV10 single point on a slab in our DFT code, with a search for lower electronic states, 2 runs (84 to 90 atoms): 110 to 125 s each on 16 vCPUs (AMD EPYC).", "optB88-vdW single point on a slab in our DFT code, with a search for lower electronic states, 2 runs (84 to 90 atoms): 29 to 43 s each on 16 vCPUs (AMD EPYC).", "RPBE single point on a slab in our DFT code, with a search for lower electronic states, 2 runs (84 to 90 atoms): 31 to 40 s each on 16 vCPUs (AMD EPYC, Intel Xeon).", "searches for saddles and their ends with a learned potential, and not DFT (90 atoms): 17 s on one shared H100.", "rev-vdW-DF2 force constants of an adsorbate by finite differences in our DFT code (90 atoms): 407 s on 16 vCPUs (AMD EPYC)."]}